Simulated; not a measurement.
{"formula": "KAcPtO3", "space_group": "C2/m", "property": "spin–orbit splittings at the band edges", "method": {"name": "r²SCAN with spin–orbit coupling", "program": "dft", "known_error": "In our tests on 11 semiconductors with no atom heavier than tellurium, r²SCAN's split-off energies were typically 5% under the measured ones (in Carrier and Wei, arXiv:cond-mat/0403409), while its gaps are usually too narrow, and its spin splittings have had only one test against measurement (Sakano et al., arXiv:1205.3005)."}, "notes": ["The bands, and so the gap, were made self-consistent with spin–orbit coupling, with no atom moved.", "The crystal has an inversion, which with time reversal keeps every level twofold, so no band's spins are split.", "Coordinates of k are in the reciprocal axes of the conventional cell."], "caution": "The crystal's structure or ground state is in some doubt; see the notes after the results.", "structure": {"cell": {"a": 13.803, "b": 4.029, "c": 7.683, "beta": 106.8}, "sites": [["K", "4i", 0.138, 0, 0.0649], ["Pt", "4i", 0.4939, 0, 0.7321], ["Ac", "4i", 0.1512, 0, 0.5907], ["O", "4i", 0.0071, 0, 0.3014], ["O", "4i", 0.337, 0, 0.6407], ["O", "4i", 0.3501, 0, 0.2022]], "relaxed_in": "r²SCAN", "starting_structure": "a calculated one from the Alexandria database"}, "values": {"r²SCAN_gap_without_the_coupling_eV": 0.76, "r²SCAN_gap_with_the_coupling_eV": 0.82, "valence_top_at": "near k = (0, 0.49, 0)", "conduction_bottom_at": "zone-boundary point k = (1, 0, 0)", "valence_spin_splitting_meV": 0, "valence_spin_splitting_coefficient_α_eV_Å": 0, "conduction_spin_splitting_meV": 0, "conduction_spin_splitting_coefficient_α_eV_Å": 0}, "ground_state": {"method": "r²SCAN", "program": "dft", "energy_above_hull_meV_per_atom": 28, "magnetic_order": "none"}, "notes_on_the_results": {"notes": ["Without the coupling, neither edge is a threefold level that lies clear of the other bands, so no split-off energy is given.", "The remaining notes are on the crystal's structure and ground state.", "In our tests on compounds of Rh, Ir, Pd, Pt or Au with oxygen or a halogen, so narrow a gap in r²SCAN was typically 45 to 65% narrower than HSE06's, which may itself be too wide."]}, "run_times": {"this_property": ["r²SCAN+SOC single point with band energies (12 atoms, 80 k-points, with a search for the band edges over many further k-points): 8.5 min on 16 vCPUs (Intel Xeon)."]}}